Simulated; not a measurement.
{"formula": "C20H13NO2", "space_group": "P2_1", "property": "spin–orbit splittings at the band edges", "method": {"name": "r²SCAN with spin–orbit coupling", "program": "dft", "known_error": "In our tests on 11 semiconductors with no atom heavier than tellurium, r²SCAN's split-off energies were typically 5% under the measured ones (in Carrier and Wei, arXiv:cond-mat/0403409), while its gaps are usually too narrow, and its spin splittings have had only one test against measurement (Sakano et al., arXiv:1205.3005)."}, "notes": ["The bands, and so the gap, were made self-consistent with spin–orbit coupling, with no atom moved.", "Coordinates of k are in the reciprocal axes of the conventional cell.", "The remaining notes are on the crystal's structure and ground state.", "In a crystal of molecules, the gap in r²SCAN+rVV10 was typically 35 to 45% narrower than by G₀W₀ in our tests."], "structure": {"cell": {"a": 7.64, "b": 7.515, "c": 12.86, "beta": 102.94}, "sites": [["C", "2a", 0.0056, 0, 0.2926], ["C", "2a", 0.0291, 0.5142, 0.2978], ["C", "2a", 0.0309, 0.0557, 0.819], ["C", "2a", 0.0303, 0.1651, 0.9934], ["C", "2a", 0.0599, 0.6381, 0.1123], ["C", "2a", 0.0515, 0.9033, 0.4763], ["C", "2a", 0.1182, 0.9737, 0.3918], ["C", "2a", 0.1314, 0.3628, 0.541], ["C", "2a", 0.1351, 0.9314, 0.6766], ["C", "2a", 0.1758, 0.4528, 0.7263], ["C", "2a", 0.1754, 0.8767, 0.58], ["C", "2a", 0.2077, 0.1084, 0.0315], ["C", "2a", 0.2097, 0.0001, 0.8577], ["C", "2a", 0.242, 0.3849, 0.6417], ["C", "2a", 0.2677, 0.9252, 0.7685], ["C", "2a", 0.2959, 0.473, 0.8349], ["C", "2a", 0.2996, 0.0244, 0.9636], ["C", "2a", 0.3453, 0.8015, 0.5873], ["C", "2a", 0.3963, 0.7221, 0.4991], ["C", "2a", 0.4796, 0.7902, 0.6856], ["H", "2a", 0.0377, 0.7338, 0.9528], ["H", "2a", 0.0602, 0.0573, 0.2292], ["H", "2a", 0.072, 0.6336, 0.3452], ["H", "2a", 0.1449, 0.4242, 0.3126], ["H", "2a", 0.1972, 0.6835, 0.1406], ["H", "2a", 0.1872, 0.3089, 0.4773], ["H", "2a", 0.2577, 0.0129, 0.4044], ["H", "2a", 0.2641, 0.3728, 0.8896], ["H", "2a", 0.2734, 0.1336, 0.1141], ["H", "2a", 0.2791, 0.6026, 0.8698], ["H", "2a", 0.3824, 0.3479, 0.6541], ["H", "2a", 0.4365, 0.4575, 0.8315], ["H", "2a", 0.4374, 0.9809, 0.9908], ["O", "2a", 0.3719, 0.225, 0.3015], ["O", "2a", 0.4335, 0.863, 0.7755], ["N", "2a", 0.4389, 0.6509, 0.4286]], "relaxed_in": "r²SCAN+rVV10", "starting_structure": "a measured one from the Crystallography Open Database"}, "values": {"r²SCAN_gap_without_the_coupling_eV": 2.18, "r²SCAN_gap_with_the_coupling_eV": 2.18, "valence_top_at": "near k = (0.5, 0.38, 0)", "conduction_bottom_at": "zone-boundary point k = (0, 0, 0.5)", "valence_spin_splitting_meV": 0, "conduction_spin_splitting_meV": 0, "conduction_spin_splitting_coefficient_α_eV_Å": "under 0.05"}, "ground_state": {"method": "r²SCAN+rVV10", "program": "dft", "energy_above_hull_meV_per_atom": 219, "magnetic_order": "none"}, "notes_on_the_results": {"notes": ["Without the coupling, neither edge is a threefold level that lies clear of the other bands, so no split-off energy is given.", "Spins at the valence edge: the band's two branches lie within 1 meV of each other. The edge lies 0.105 Å⁻¹ from the zone-boundary point k = (0.5, 0.5, 0), where time reversal makes them meet, and 9.8 meV higher than the band there. That is more than the splitting, so the edge has been moved by something else, and no linear coefficient describes it.", "Spins at the conduction edge: the band's two branches lie within 1 meV of each other. Near the zone-boundary point k = (0, 0, 0.5) they have no splitting that is linear in k, or one with a coefficient under 0.05 eV Å.", "The remaining notes are on the crystal's structure and ground state.", "Its volume ends 6% smaller than in the measured structure from which it began. The calculation leaves out thermal and zero-point expansion."]}, "run_times": {"this_property": ["r²SCAN single point, 2 runs (72 atoms): 17 s (12 k-points) and 30 s (60 k-points) on 16 vCPUs.", "r²SCAN single point with band energies, 3 runs (72 atoms, 12 k-points): from 17 s (bands at 17 k-points) to 2.1 min (bands at 67 k-points) on 16 vCPUs, summing to 3.6 min.", "r²SCAN+SOC single point with band energies (72 atoms, 12 k-points, with a search for the band edges over many further k-points): 2.9 min on 16 vCPUs (AMD EPYC).", "Together these used 1.9 vCPU-hours."]}}